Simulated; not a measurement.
{"fragment": "CH", "formula": "CH", "face": "C54-TiSi₂(131)", "about": "Part of a network of reactions for the thermal atomic layer deposition of TiSi2 on itself. The slab was cut from the crystal at rev-vdW-DF2's lattice (a = 4.805, b = 8.267, c = 8.541 Å), and is 7.5 Å thick, with its lowest 50% of atoms held and Si and Ti outermost. In rev-vdW-DF2 its surface energy is 10% above that of the lowest face that was tried, (111), at chemical potentials midway between those of the film's equilibria with its two neighbouring solids. In rev-vdW-DF2's tests of this slab with Cl, CO and an adatom, a finer k-mesh than the energies' moved an energy of adsorption by up to 0.01 eV (0.8%), a wider cell (where the site was the same) by 0.008 eV (0.5%), and more held layers by 0.01 eV (0.7%), where the percentages are of those energies' mean size. By rev-vdW-DF2's static energies this ending would take up more Si even at the film's Si-poor limit, so a lone fragment here binds to a face that would probably be partly covered. The film is taken to be this form of the crystal, though it may grow in another, or be amorphous.", "method": "Plane-wave PAW DFT. rev-vdW-DF2 made the structures and vibrations, from starts that learned potentials proposed, and r²SCAN+rVV10, optB88-vdW and RPBE are single points on those structures. optB88-vdW is close kin to rev-vdW-DF2, so their agreement shows little, and RPBE has no dispersion, so it binds large fragments too weakly. A star marks what is adsorbed. Each fragment is alone in its cell on a clean face, where a film that grows is crowded and rough. Energies are electronic, with no zero-point energy unless they say so. The slab is Ti24Si48, with its lowest 36 atoms held, in a cell of 1.11 nm² by 22.5 Å, with a dipole correction. Its k-mesh is 2×2 shifted for structures and 3×3 shifted for energies, which are extrapolated from a Gaussian smearing of 0.2 eV. Each energy had a search for lower electronic states. rev-vdW-DF2's also tested for a magnet, and the other methods have spin only where it found one. Free molecules and solids were relaxed in rev-vdW-DF2 too, in cells and meshes of their own, and each method has one cutoff for them and the slab. Atoms count as bonded within 1.22 times the sum of their covalent radii plus 0.1 Å, and hollows of different stacking aren't told apart. Wavenumbers are with the slab held still, so by the reduced mass the stretch of a bond to one of its atoms is too low, by up to about half where that atom is much the lighter.", "search": "The learned potential PET-MAD relaxed 32 starts, which were made by docking it at random sites. It then tried 16 changes to the lowest. Another learned potential relaxed 48 more starts. DFT relaxed 5 of the proposed structures.", "known_errors": ["Against 9 binding energies of H, O and small molecules on Ru, Rh and Ir, derived from measurements, the mean absolute error was 0.33 eV (29% of the mean size) in rev-vdW-DF2, 0.49 (43%) in r²SCAN+rVV10, 0.33 (29%) in optB88-vdW and 0.29 (25%) in RPBE. In rev-vdW-DF2, all of them were too strong. RPBE's error is mostly that of NH₃ and two alkanes, which it binds too weakly or not at all. In rev-vdW-DF2, 7 differences between them of over 0.2 eV (0.61 on average) were 25% off, and 100% had the right sign. So rev-vdW-DF2 missed our pass mark (0.2 eV and 25%, with differences under 50% off and 85% right in sign). Trends between faces are barely tested. No measured case had a halogen, a precursor or a large ligand, or was on Mo or a compound.", "A random 75 early fragments were searched again, about three times as hard and from another seed. In rev-vdW-DF2 that found a state over 0.1 eV lower (3% of a mean formation energy) in 6 of them, by at most 0.8 eV. The larger ones among them had had about 50 to 65 starts on PET-MAD, where later ones have 112."], "formation_energy_eV": {"reaction": "CH4(g) → CH* + 1.5 H2(g)", "rev-vdW-DF2": 0.79, "r²SCAN+rVV10": 0.78, "optB88-vdW": 0.72, "RPBE": 1.21, "range": "0.49 eV, 56% of their mean size (0.07 eV without RPBE)", "signs": "agree"}, "in_rev-vdW-DF2": {"bonded": "C to 2 Si and 2 Ti", "bonds_to_the_slab_Å": {"C1–Si(s)": [1.85, 1.86], "C1–Ti(s)": [2.32, 2.59]}, "own_bonds_Å": {"C1–H2": 1.1}, "bader_charge_e": -1.83, "bader_charges_e": {"C1": -1.88, "H2": 0.05}, "work_function_eV": {"clean": 4.38, "with_it": 4.27}, "d_band_centre_of_the_bonded_atoms_when_clean_eV": 1.09, "largest_move_of_a_slab_atom_Å": 0.54, "wavenumbers_cm-1": "258 499 662 671 912 2982", "poses_and_their_eV_above_it_on_the_structures_mesh": [["C to 2 Si and 2 Ti", 0.0], ["C to 1 Si and 2 Ti", 0.13], ["C to 2 Si and 1 Ti", 0.14], ["C to 3 Si and 1 Ti", 0.2], ["C to 2 Si and 2 Ti", 0.22]], "structure_Å": "C1 0.00 0.00 0.61; H2 0.14 0.29 1.67; Ti(s) -1.50 1.73 -0.60; Si(s) 1.15 0.80 -0.62; Si(s) -1.61 -0.76 0.13; Ti(s) 1.44 -1.68 -0.08"}, "run_times": ["a search for a fragment's poses with the learned potential PET-MAD (74 atoms): 88 s on 16 vCPUs (Intel Xeon).", "relaxations with a learned potential, and not DFT (74 atoms): 5 s on one shared H100.", "rev-vdW-DF2 relaxation of a slab, 6 runs (72 to 74 atoms): 31 to 70 s each on 16 vCPUs (AMD EPYC, Intel Xeon).", "rev-vdW-DF2 single point on a slab, with a search for lower electronic states, 3 runs (72 to 74 atoms): 17 to 180 s each on 16 vCPUs (AMD EPYC, Intel Xeon).", "r²SCAN+rVV10 single point on a slab, with a search for lower electronic states, 2 runs (72 to 74 atoms): 97 to 189 s each on 16 vCPUs (AMD EPYC, Intel Xeon).", "optB88-vdW single point on a slab, with a search for lower electronic states, 2 runs (72 to 74 atoms): 41 to 86 s each on 16 vCPUs (AMD EPYC, Intel Xeon).", "RPBE single point on a slab, with a search for lower electronic states, 2 runs (72 to 74 atoms): 25 to 38 s each on 16 vCPUs (AMD EPYC, Intel Xeon).", "rev-vdW-DF2 force constants of an adsorbate by finite differences in the DFT code (74 atoms): 155 s on 16 vCPUs (Intel Xeon)."]}